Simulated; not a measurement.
{"material": "P4/nmm HfSiS(001) on I4/mmm HfH₂(101)", "family": "joints between two conductors", "design": {"substrate": "HfH2", "film": "HfSiS", "fit": 1}, "method": "One abrupt interface between two stoichiometric slabs in vacuum, at 0 K, with the film strained to the substrate. Indices are on the axes of each space group's standard setting. Each crystal was relaxed beforehand in r²SCAN+rVV10 in VASP. The learned potential PET-MAD ranked its faces and endings, and with D3 chose the arrangement, and but for magnetic metals and some other magnets set the film's thinning and inner displacements and each slab's far face, which DFT holds as they are. r²SCAN+rVV10 in our DFT code (PAW, 480 eV, dipole correction) relaxed up to 6 Å on each side of the interface, and the same atoms of each slab alone, for up to three pairs of endings. The values are those of the pair with the highest work of separation less the cost of its two cuts, which is the potential's less what the bare slabs gain in DFT.", "check_against_measurements": {"summary": "The works were compared with published values for 30 pairs. The 6 pairs of solid elements, whose values rest on estimated surface energies, were 0.27 J/m² off (root mean square), but the 24 of a metal on a carbide, nitride or boride, mostly measured as liquid drops and then raised by 28% (the median by which the solid metals' calculated surface energies exceed their liquids' measured surface tensions), were 1.3 J/m² too high on average, and their differences hardly beat predicting none (1.15 against 1.26 J/m²). The work functions of 41 faces, nearly all of elements, were 0.31 eV off, and 0.11 eV too low on average. Works between other compounds, and the distance, are unchecked. About a fifth of the library was added after this comparison: most of its magnets, ordered alloys and semimetals, every crystal of over 24 atoms, and those with Pr, Nd or a noble gas.", "properties": {"work of separation": {"bar": "missed, with an error in a change of 1.18 J/m², against a bar of 0.45 and 1.44 for predicting no change", "least_change_taken_as_resolved": "1.45 J/m²"}, "contact potential": {"bar": "missed, with an error in a change of 0.41 eV, against a bar of 0.30 and 0.82 for predicting no change", "least_change_taken_as_resolved": "0.45 eV"}}}, "warnings": ["Nothing tests how far the two crystals would react in time, or whether this interface could be grown. Other faces, endings or oxygen contents can give very different values."], "caution": "Some of these results are doubtful; see the notes after them.", "substrate": {"formula": "HfH2", "space_group": "I4/mmm", "lattice_lengths_A": [3.45, 3.45, 4.309], "face": "(101)", "cells_in_the_ending": 1, "outer_planes_before_relaxing": "H, Hf at 0.7 Å, H at 1.3 Å, H at 2.7 Å", "on_the_relaxed_bare_face": "each element's outermost atom lies at a depth of 0.0 Å for H and 0.9 Å for Hf", "bare_work_function_eV": 3.79}, "film": {"formula": "HfSiS", "space_group": "P4/nmm", "lattice_lengths_A": [3.515, 3.515, 7.999], "face": "(001)", "cells_in_the_ending": 1, "outer_planes_before_relaxing": "S, Hf at 0.9 Å", "on_the_relaxed_bare_face": "each element's outermost atom lies at a depth of 0.0 Å for S, 1.0 Å for Hf and 3.1 Å for Si", "note": "The lattice lengths are the unstrained crystal's, and the bare levels the strained film's.", "bare_work_function_eV": 4.74}, "fit": "3 cells of HfSiS(001) on 4 of HfH₂(101), with [100] along [010], in 38.1 Å² and 84 atoms; the film is strained by +4.7% and −1.8% in the plane and −0.8% along its normal", "values": {"work_of_separation_J_per_m2": 1.03, "shortest_distance_across_A": 2.39, "contact_potential_eV": 0.95}, "standard_errors": {}, "definitions": {"work_of_separation_J_per_m2": "The energy to part the interface into two relaxed slabs, with the film still strained.", "shortest_distance_across_A": "The shortest distance between an atom of the substrate and one of the film.", "contact_potential_eV": "The film's work function less the substrate's, on the bare faces that join."}, "search": ["the learned potential PET-MAD, with D3's dispersion, relaxed 32 placings, and has a work of separation of 1.31 J/m² for this one", "HfH₂ ends, before relaxing and in one cell of its face, in H, Hf at 0.7 Å, H at 1.3 Å, H at 2.7 Å", "HfSiS ends, before relaxing and in one cell of its face, in S, Hf at 0.9 Å"], "other_endings": [], "bonding": "shortest distance across 2.39 Å (S–H, the film's atom first); contacts within 1.17 times their covalent radii and 0.7 Å of both atoms' shortest: S–Hf 10.5 per nm² at 2.57–2.79 Å, Hf–Hf 2.6 per nm² at 3.86 Å", "structure": {"cell_A": [[1.828, 2.926, 0.0], [-9.363, 5.851, 0.0], [0.0, 0.0, 38.4]], "symbols": "H Hf H H Hf H H Hf H H Hf H H Hf H H Hf H H Hf H H Hf H H Hf H H Hf H H Hf H H Hf H H Hf H H Hf H H Hf H H Hf H S Hf Si Si Hf S S Hf Si Si Hf S S Hf Si Si Hf S S Hf Si Si Hf S S Hf Si Si Hf S S Hf Si Si Hf S", "substrate_atoms": 48, "positions_from_the_learned_potential_A": [[-3.69, 4.34, 6.59], [-5.29, 5.34, 7.4], [-2.26, 3.44, 8.08], [-5.52, 5.48, 9.41], [-2.47, 3.57, 10.15], [-4.09, 4.59, 10.82], [-2.62, 3.68, 12.17], [-4.27, 4.71, 12.81], [-5.86, 5.7, 13.55], [-4.37, 4.78, 14.85], [-4.53, 2.84, 15.47], [-2.83, 3.82, 16.17], [-6.95, 4.34, 6.59], [-6.72, 8.26, 7.4], [-3.68, 6.36, 8.08], [-6.95, 8.41, 9.41], [-3.9, 6.5, 10.15], [-5.52, 7.52, 10.82], [-5.91, 3.7, 12.16], [-7.52, 4.7, 12.85], [-9.12, 5.71, 13.61], [-7.67, 4.81, 14.87], [-6.01, 5.81, 15.59], [-6.13, 3.85, 15.93], [-8.37, 7.27, 6.59], [-0.61, 2.41, 7.4], [-6.94, 6.36, 8.08], [-0.84, 2.56, 9.41], [-7.15, 6.5, 10.15], [0.59, 1.66, 10.82], [-7.3, 6.6, 12.17], [0.46, 1.75, 12.85], [-1.17, 2.77, 13.59], [0.39, 1.8, 14.9], [-9.26, 5.8, 15.7], [-7.65, 6.83, 16.14], [-2.27, 1.42, 6.59], [-2.04, 5.34, 7.4], [1.0, 3.44, 8.08], [-2.27, 5.48, 9.41], [0.78, 3.57, 10.15], [-0.84, 4.59, 10.82], [-1.19, 0.75, 12.18], [-2.81, 1.76, 12.83], [-4.43, 2.78, 13.44], [-2.92, 1.84, 14.92], [-1.21, 2.8, 15.69], [-1.45, 0.92, 14.96], [-8.43, 7.31, 31.81], [-7.78, 4.87, 30.86], [-9.34, 5.85, 28.76], [-6.87, 6.34, 28.74], [-8.43, 7.31, 26.63], [-7.78, 4.87, 25.76], [-8.43, 7.31, 23.84], [-7.78, 4.87, 22.97], [-9.34, 5.85, 20.82], [-6.87, 6.34, 20.82], [0.91, 1.47, 18.71], [-7.67, 4.81, 17.73], [-5.31, 5.36, 31.81], [-4.66, 2.92, 30.86], [-6.22, 3.9, 28.76], [-3.74, 4.39, 28.74], [-5.3, 5.36, 26.63], [-4.66, 2.92, 25.76], [-5.31, 5.36, 23.84], [-4.66, 2.92, 22.97], [-6.23, 3.9, 20.89], [-3.74, 4.38, 20.88], [-5.28, 5.34, 18.81], [-4.66, 2.92, 17.98], [-2.18, 3.41, 31.81], [-1.54, 0.97, 30.86], [-3.1, 1.95, 28.76], [-0.62, 2.44, 28.74], [-2.18, 3.41, 26.63], [-1.54, 0.97, 25.76], [-2.18, 3.41, 23.84], [-1.54, 0.97, 22.97], [-3.09, 1.94, 20.88], [-0.62, 2.43, 20.82], [-2.21, 3.42, 18.79], [-1.61, 1.02, 17.68]], "relaxed_positions_A": [[-3.69, 4.34, 6.59], [-5.29, 5.34, 7.4], [-2.26, 3.44, 8.08], [-5.52, 5.48, 9.41], [-2.47, 3.57, 10.15], [-4.09, 4.59, 10.82], [-2.56, 3.63, 12.21], [-4.19, 4.65, 12.84], [-5.83, 5.68, 13.35], [-4.24, 4.68, 14.87], [-4.59, 2.87, 15.75], [-2.84, 3.81, 16.47], [-6.95, 4.34, 6.59], [-6.72, 8.26, 7.4], [-3.68, 6.36, 8.08], [-6.95, 8.41, 9.41], [-3.9, 6.5, 10.15], [-5.52, 7.52, 10.82], [-5.86, 3.66, 12.16], [-7.55, 4.72, 12.77], [-9.13, 5.7, 13.57], [-7.57, 4.73, 14.76], [-5.88, 5.71, 15.28], [-6.25, 3.9, 16.06], [-8.37, 7.27, 6.59], [-0.61, 2.41, 7.4], [-6.94, 6.36, 8.08], [-0.84, 2.56, 9.41], [-7.15, 6.5, 10.15], [0.59, 1.66, 10.82], [-7.35, 6.63, 12.15], [0.4, 1.78, 12.93], [-1.17, 2.76, 13.74], [0.4, 1.78, 14.96], [-9.08, 5.67, 15.7], [-7.38, 6.64, 16.08], [-2.27, 1.42, 6.59], [-2.04, 5.34, 7.4], [1.0, 3.44, 8.08], [-2.27, 5.48, 9.41], [0.78, 3.57, 10.15], [-0.84, 4.59, 10.82], [-1.2, 0.75, 12.21], [-2.79, 1.74, 12.97], [-4.4, 2.75, 13.61], [-2.89, 1.8, 15.12], [-1.16, 2.76, 15.93], [-1.29, 0.81, 15.93], [-8.91, 7.6, 32.19], [-8.26, 5.17, 31.24], [-9.82, 6.14, 29.14], [-7.35, 6.63, 29.12], [-8.91, 7.6, 27.01], [-8.26, 5.17, 26.14], [-8.91, 7.6, 24.22], [-8.26, 5.17, 23.35], [-9.83, 6.14, 21.19], [-7.36, 6.63, 21.19], [0.46, 1.75, 19.05], [-8.27, 5.17, 18.14], [-5.79, 5.65, 32.19], [-5.14, 3.22, 31.24], [-6.7, 4.19, 29.14], [-4.23, 4.68, 29.12], [-5.79, 5.65, 27.01], [-5.14, 3.22, 26.14], [-5.79, 5.65, 24.22], [-5.14, 3.22, 23.35], [-6.71, 4.19, 21.23], [-4.24, 4.68, 21.23], [-5.77, 5.64, 19.14], [-5.1, 3.19, 18.26], [-2.67, 3.7, 32.19], [-2.02, 1.27, 31.24], [-3.58, 2.24, 29.14], [-1.11, 2.73, 29.12], [-2.67, 3.7, 27.01], [-2.02, 1.26, 26.14], [-2.67, 3.7, 24.22], [-2.02, 1.27, 23.35], [-3.58, 2.24, 21.26], [-1.1, 2.72, 21.19], [-2.7, 3.72, 19.17], [-2.12, 1.32, 18.11]], "largest_force_eV_per_A": 0.05}, "notes_on_the_results": {"warnings": ["HfSiS has few states at its Fermi level, which its faces, strain or doping can therefore move, and it's calculated without spin–orbit coupling."]}, "run_times": ["structure search with the learned potential PET-MAD and D3 (84 atoms): 145 s on 16 vCPUs (AMD EPYC).", "r²SCAN+rVV10 relaxation of a slab in our DFT code, 3 runs (36 to 84 atoms): 34 to 449 s each on 16 vCPUs (AMD EPYC).", "r²SCAN+rVV10 single point of a slab in our DFT code, 3 runs (36 to 84 atoms): 102 to 318 s each on 16 vCPUs (AMD EPYC)."]}